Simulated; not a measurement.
{"formula": "La4Y3MgTe8", "space_group": "R-3m", "property": "plasma frequency and Fermi velocity", "method": {"name": "r²SCAN+rVV10", "program": "The DFT code and BoltzTraP2 26.3.1", "known_error": "In our tests on 28 metals, its plasma frequencies missed the measured ones by 13% in the median and were mostly too high, most of all in the magnets Fe and FeSn, at 1.7 and 2.6 times the measured."}, "notes": ["BoltzTraP2 interpolated the bands from 2496 irreducible k-points. The sums over the Fermi surface are at 300 K, without spin–orbit coupling. The plasma frequency is Drude's, unscreened. All electrons are taken to have one mean free path λ, which isn't calculated. Correlations that make electrons heavier are left out."], "structure": {"cell": {"a": 8.803, "c": 22.149}, "sites": [["La", "3a", 0, 0, 0], ["La", "9e", 0.5, 0, 0], ["Y", "9d", 0.5, 0, 0.5], ["Mg", "3b", 0, 0, 0.5], ["Te", "6c", 0, 0, 0.2443], ["Te", "18h", 0.1618, 0.8382, 0.5753]], "relaxed_in": "r²SCAN+rVV10", "starting_structure": "a calculated one from the Alexandria database"}, "values": {"plasma_frequency_eV": 3.63, "rms_fermi_velocity_1e5_m_per_s": 5.03, "resistivity_times_mean_free_path_1e-16_ohm_m2": 20.5, "lowest_plasma_frequency_eV": 3.54, "highest_plasma_frequency_eV": 3.8, "resistivity_times_mean_free_path_along_best_axis_1e-16_ohm_m2": 18.9, "resistivity_times_mean_free_path_along_worst_axis_1e-16_ohm_m2": 21.5}, "ground_state": {"method": "r²SCAN+rVV10", "program": "dft", "energy_above_hull_meV_per_atom": 59, "magnetic_order": "none"}, "notes_on_the_results": {"notes": ["The plasma frequency is 3.54 eV in the ab plane and 3.80 along c, with a root mean square of 3.63. On their own k-mesh, these sums have 0.62 states per eV and atom at the Fermi level.", "The resistivity times λ is 21.5 × 10⁻¹⁶ Ω m² in the ab plane and 18.9 along c, with a harmonic mean of 20.5."]}, "run_times": {"this_property": ["r²SCAN+rVV10 single point with band energies, 12 runs (16 atoms, 98 k-points): from 22 s (bands at 28 k-points) to 4.2 min (bands at 1,248 k-points) on 16 vCPUs, summing to 22 min.", "BoltzTraP2, band interpolation and Boltzmann transport, 6 runs (16 atoms): from 3 s (8 bands, 28 irreducible k-points) to 36 s (9 bands, 2,496 irreducible k-points) on 4 vCPUs (Intel Xeon), summing to 54 s.", "Together these used 6.0 vCPU-hours."]}}